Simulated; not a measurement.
{"material": "Pd₅In₃ on Ge(110)", "family": "metallic compounds on silicon and germanium", "design": {"semiconductor": "Ge", "face": "(110)", "contact": "Pd5In3"}, "name": "Pd₅In₃ on Ge(110)", "semiconductor": "Ge", "semiconductor_face": "(110)", "contact": "Pd5In3", "contact_structure": "relaxed from COD 1539292", "contact_space_group": "Pbam", "spin": "none, so any magnetic order is left out", "terminating_element": null, "segregated_element": null, "method": "Periodic cells of alternating semiconductor and contact, each with two interfaces and its own orientation of the contact, which takes the strain. The learned potential PET-MAD chose each cell's endings and arrangement. Our DFT code then relaxed all but the semiconductor's middle in r²SCAN (PAW, 480 eV). A barrier joins r²SCAN's Fermi level to the bulk's HSE06 band edges through the electrostatic potential in that middle, with spin–orbit coupling in the valence edge. It and the interface energy are means of the cell's two interfaces. The interface energy is against the bulk semiconductor and the strained contact, whose strain energy is the learned potential's, at the chemical potentials given, which are in the middle of any range that is left free, and against the pure element for any added atoms. That with no reservoir has each cell at the potentials that favour it least, of those that the two crystals allow. A relaxation has settled once its forces are under 0.12 eV/Å and the next step promises under 0.03 eV, or once they are under 0.35 eV/Å and two steps have gained under 0.03 eV.", "check_against_measurements": {"summary": "This method failed its comparison with measurements on such contacts. Against published barriers of 12 compound contacts on Si and Ge, half of them sputtered nitrides and most with one reading, it was 0.30 eV off (root mean square). The difference between two contacts was 0.36 eV off, which is worse than the 0.26 eV of predicting none, and had the right sign in only 7 of 18 pairs that differ by 0.2 eV or more. Three of the nitrides, including the worst miss, had an amorphous layer at the interface, which the calculation lacks, but it fails without them too. SiGe and interface energies are unchecked. So these values are this method's, and aren't known to be a real contact's.", "properties": {}}, "known_limit": "In the comparison with measurements, six of the seven contacts on Ge whose electron barriers were calculated under 0.35 eV measure 0.49 to 0.60 eV. So a low calculated electron barrier on Ge, or a high one for holes, is probably not a real contact's.", "notes": ["every interface is clean and at 0 K; the search lets the outer 3 to 4 Å of each crystal mix, which for a reactive metal can take up most or all of the contact, as that may be only 11 Å thick", "the search is short and can miss the lowest arrangement, and the barriers have no image lowering or band bending", "the k-mesh is shifted to leave out the zone's centre, so states at a band's very edge aren't sampled; a negative barrier means that the Fermi level lies in the band, and its size is rough", "VASP supplied the band edges' small steps from the k-mesh to the true extrema, and the spin–orbit shift"], "caution": "Some of these results are doubtful; see the notes after them.", "electron_barrier_eV": 0.61, "hole_barrier_eV": 0.05, "hse06_band_gap_eV": 0.65, "interface_energy_J_per_m2": 0.42, "interface_energy_with_no_reservoir_J_per_m2": 0.79, "values_are": "means over the cells", "cells_without_a_result": 0, "barrier_standard_error_eV": 0.1, "barrier_standard_error_is": "from the 0.14 eV by which such a contact's cells usually scatter", "chemical_potentials_against_the_elements_eV": {"Ge": 0.0, "Pd": -0.47, "In": -0.78}, "cells": [{"contact_face": "(010)", "contact_strains_percent": [0.3, -5.5], "area_angstrom2": 45.6, "formula": "Ge52In14Pd26", "electron_barrier_eV": 0.52, "hole_barrier_eV": 0.13, "interface_energy_J_per_m2": 0.37, "k_mesh": [4, 4, 1], "largest_force_eV_per_angstrom": 0.038, "relaxation_settled": true, "thickest_mixed_layer_angstrom": 0.0, "contact_atoms": 40, "contact_atoms_over_3.6_angstrom_from_the_semiconductors": 24, "structure_from_the_learned_potential": {"lattice_angstrom": [[4.013, 5.676, 0.0], [-4.013, 5.676, 0.0], [-2.054, -2.693, 40.361]], "species": ["In", "In", "Pd", "Pd", "Pd", "Pd", "In", "In", "Pd", "Pd", "Pd", "Pd", "Ge", "Ge", "Ge", "Ge", "Ge", "Ge", "Ge", "Ge", "Ge", "Ge", "Ge", "Ge", "Ge", "Ge", "Ge", "Ge", "Ge", "Ge", "Ge", "Ge", "Ge", "Ge", "Ge", "Ge", "Ge", "Ge", "Ge", "Ge", "Ge", "Ge", "Ge", "Ge", "Ge", "Ge", "Ge", "Ge", "Ge", "Ge", "Ge", "Ge", "Ge", "Ge", "Ge", "Ge", "Ge", "Ge", "Ge", "Ge", "Ge", "Ge", "Ge", "Ge", "Pd", "Pd", "In", "In", "Pd", "Pd", "Pd", "Pd", "In", "In", "Pd", "Pd", "Pd", "Pd", "In", "In", "Pd", "Pd", "In", "In", "Pd", "Pd", "Pd", "Pd", "In", "In", "Pd", "Pd"], "cartesian_positions_angstrom": [[0.051, 0.11, -17.491], [0.052, 5.786, -17.491], [0.05, 8.659, -17.421], [0.052, 2.983, -17.421], [-1.956, 6.97, -16.183], [2.057, 6.97, -16.182], [-1.956, 4.052, -15.778], [2.057, 4.051, -15.776], [0.041, 11.253, -14.396], [0.04, 5.578, -14.396], [0.053, 2.732, -14.415], [0.055, 8.408, -14.415], [-1.963, 6.858, -13.725], [2.05, 6.856, -13.724], [0.002, 10.007, -12.262], [0.002, 4.332, -12.262], [-2.005, 2.9, -11.946], [2.008, 2.901, -11.945], [4.019, 5.667, -10.122], [0.005, 5.668, -10.121], [2.012, 7.094, -9.996], [-2.002, 7.095, -9.996], [0.001, 9.954, -8.065], [0.001, 4.278, -8.065], [-2.006, 2.85, -8.01], [2.008, 2.85, -8.01], [-2.007, 7.095, -6.02], [2.007, 7.095, -6.02], [-4.013, 5.676, -6.02], [0.0, 5.676, -6.02], [0.0, 9.932, -4.013], [0.0, 4.257, -4.013], [-2.007, 8.514, -4.013], [-2.007, 2.838, -4.013], [-2.007, 7.095, -2.007], [2.007, 7.095, -2.007], [-4.013, 5.676, -2.007], [0.0, 5.676, -2.007], [0.0, 9.932, 0.0], [0.0, 4.257, 0.0], [-2.007, 8.514, 0.0], [-2.007, 2.838, 0.0], [-2.007, 7.095, 2.007], [2.007, 7.095, 2.007], [-4.013, 5.676, 2.007], [0.0, 5.676, 2.007], [0.0, 9.932, 4.013], [0.0, 4.257, 4.013], [-2.007, 8.514, 4.013], [-2.007, 2.838, 4.013], [-2.007, 7.095, 6.02], [2.007, 7.095, 6.02], [-4.013, 5.676, 6.02], [0.0, 5.676, 6.02], [2.005, 2.856, 7.997], [-2.009, 2.856, 7.997], [-0.002, 4.292, 8.085], [-0.002, 9.968, 8.085], [2.006, 7.103, 9.974], [-2.007, 7.103, 9.974], [-0.001, 5.633, 10.227], [-0.0, -0.042, 10.226], [-2.008, 3.242, 11.664], [2.006, 3.242, 11.664], [-0.001, 4.385, 12.405], [-0.001, 10.06, 12.405], [0.005, 1.359, 13.017], [0.005, 7.035, 13.017], [-2.002, 2.82, 14.112], [2.011, 2.82, 14.112], [2.011, 5.65, 14.254], [-2.002, 5.65, 14.254], [0.005, 4.196, 15.436], [0.005, 9.872, 15.436], [0.004, 7.132, 15.816], [0.004, 1.456, 15.816], [-2.002, 3.139, 17.066], [2.012, 3.139, 17.066], [-2.002, 5.952, 17.121], [2.011, 5.952, 17.121], [0.004, 4.791, 18.444], [0.004, 10.467, 18.444], [0.005, 7.757, 18.73], [0.005, 2.082, 18.729], [-2.003, 6.3, 19.935], [2.01, 6.3, 19.935], [-2.003, 3.461, 20.054], [2.011, 3.461, 20.054], [0.003, 4.919, 21.256], [0.003, 10.594, 21.256], [0.004, 7.623, 21.549], [0.004, 1.946, 21.547]]}, "structure_relaxed_in_r2scan": {"lattice_angstrom": [[4.013, 5.676, 0.0], [-4.013, 5.676, 0.0], [-2.051, -2.697, 40.331]], "species": ["In", "In", "Pd", "Pd", "Pd", "Pd", "In", "In", "Pd", "Pd", "Pd", "Pd", "Ge", "Ge", "Ge", "Ge", "Ge", "Ge", "Ge", "Ge", "Ge", "Ge", "Ge", "Ge", "Ge", "Ge", "Ge", "Ge", "Ge", "Ge", "Ge", "Ge", "Ge", "Ge", "Ge", "Ge", "Ge", "Ge", "Ge", "Ge", "Ge", "Ge", "Ge", "Ge", "Ge", "Ge", "Ge", "Ge", "Ge", "Ge", "Ge", "Ge", "Ge", "Ge", "Ge", "Ge", "Ge", "Ge", "Ge", "Ge", "Ge", "Ge", "Ge", "Ge", "Pd", "Pd", "In", "In", "Pd", "Pd", "Pd", "Pd", "In", "In", "Pd", "Pd", "Pd", "Pd", "In", "In", "Pd", "Pd", "In", "In", "Pd", "Pd", "Pd", "Pd", "In", "In", "Pd", "Pd"], "cartesian_positions_angstrom": [[0.048, 0.13, -17.463], [0.048, 5.806, -17.463], [0.048, 8.691, -17.414], [0.048, 3.016, -17.414], [-1.959, 6.995, -16.181], [2.054, 6.995, -16.181], [-1.962, 4.097, -15.731], [2.052, 4.097, -15.73], [0.038, 11.287, -14.388], [0.038, 5.611, -14.388], [0.045, 2.752, -14.476], [0.046, 8.428, -14.476], [-1.967, 6.894, -13.7], [2.046, 6.893, -13.7], [0.015, 10.001, -12.259], [0.015, 4.325, -12.259], [-1.992, 2.896, -11.897], [2.021, 2.896, -11.897], [4.023, 5.654, -10.093], [0.01, 5.654, -10.093], [2.016, 7.065, -9.966], [-1.998, 7.065, -9.965], [0.004, 9.937, -8.054], [0.004, 4.262, -8.054], [-2.003, 2.84, -8.002], [2.011, 2.84, -8.001], [-2.007, 7.095, -6.02], [2.007, 7.095, -6.02], [-4.013, 5.676, -6.02], [0.0, 5.676, -6.02], [0.0, 9.932, -4.013], [0.0, 4.257, -4.013], [-2.007, 8.514, -4.013], [-2.007, 2.838, -4.013], [-2.007, 7.095, -2.007], [2.007, 7.095, -2.007], [-4.013, 5.676, -2.007], [0.0, 5.676, -2.007], [0.0, 9.932, 0.0], [0.0, 4.257, 0.0], [-2.007, 8.514, 0.0], [-2.007, 2.838, 0.0], [-2.007, 7.095, 2.007], [2.007, 7.095, 2.007], [-4.013, 5.676, 2.007], [0.0, 5.676, 2.007], [0.0, 9.932, 4.013], [0.0, 4.257, 4.013], [-2.007, 8.514, 4.013], [-2.007, 2.838, 4.013], [-2.007, 7.095, 6.02], [2.007, 7.095, 6.02], [-4.013, 5.676, 6.02], [0.0, 5.676, 6.02], [2.007, 2.864, 7.981], [-2.007, 2.864, 7.981], [-0.0, 4.292, 8.065], [-0.0, 9.968, 8.065], [2.008, 7.099, 9.955], [-2.005, 7.099, 9.955], [0.001, 5.63, 10.196], [0.001, -0.045, 10.196], [-2.005, 3.194, 11.697], [2.008, 3.194, 11.697], [0.002, 4.391, 12.396], [0.002, 10.067, 12.396], [0.003, 1.36, 13.022], [0.003, 7.035, 13.022], [-2.003, 2.829, 14.142], [2.01, 2.829, 14.142], [2.01, 5.659, 14.28], [-2.003, 5.659, 14.28], [0.004, 4.185, 15.447], [0.004, 9.861, 15.447], [0.003, 7.127, 15.835], [0.003, 1.452, 15.835], [-2.003, 3.115, 17.075], [2.011, 3.115, 17.075], [-2.003, 5.938, 17.13], [2.01, 5.938, 17.13], [0.004, 4.774, 18.441], [0.004, 10.45, 18.441], [0.004, 7.744, 18.746], [0.004, 2.068, 18.746], [-2.004, 6.268, 19.934], [2.01, 6.268, 19.934], [-2.003, 3.43, 20.058], [2.01, 3.43, 20.058], [0.003, 4.918, 21.246], [0.003, 10.593, 21.246], [0.004, 7.626, 21.554], [0.004, 1.95, 21.553]]}}, {"contact_face": "(010)", "contact_strains_percent": [0.3, -5.5], "area_angstrom2": 68.3, "formula": "Ge77In28Pd56", "electron_barrier_eV": 0.69, "hole_barrier_eV": -0.04, "interface_energy_J_per_m2": 0.47, "rough_electron_barriers_at_the_semiconductors_upper_and_lower_faces_from_the_field_in_its_middle_eV": [0.61, 0.77], "k_mesh": [4, 4, 1], "largest_force_eV_per_angstrom": 0.05, "relaxation_settled": true, "thickest_mixed_layer_angstrom": 1.9, "contact_atoms": 84, "contact_atoms_over_3.6_angstrom_from_the_semiconductors": 56, "structure_from_the_learned_potential": {"lattice_angstrom": [[4.013, 5.676, 0.0], [-8.027, 5.676, 0.0], [-1.852, 5.55, 45.619]], "species": ["Pd", "Pd", "Pd", "In", "In", "In", "Pd", "Pd", "Pd", "Pd", "Pd", "Pd", "Ge", "Ge", "In", "Pd", "Pd", "Ge", "Ge", "Ge", "Pd", "Ge", "Ge", "Ge", "Ge", "Ge", "Ge", "Ge", "Ge", "Ge", "Ge", "Ge", "Ge", "Ge", "Ge", "Ge", "Ge", "Ge", "Ge", "Ge", "Ge", "Ge", "Ge", "Ge", "Ge", "Ge", "Ge", "Ge", "Ge", "Ge", "Ge", "Ge", "Ge", "Ge", "Ge", "Ge", "Ge", "Ge", "Ge", "Ge", "Ge", "Ge", "Ge", "Ge", "Ge", "Ge", "Ge", "Ge", "Ge", "Ge", "Ge", "Ge", "Ge", "Ge", "Ge", "Ge", "Ge", "Ge", "Ge", "Ge", "Ge", "Ge", "Ge", "Ge", "Ge", "Ge", "Ge", "Pd", "Ge", "Ge", "Ge", "Pd", "Ge", "Ge", "Ge", "Pd", "Pd", "Pd", "Pd", "Pd", "Pd", "In", "In", "In", "Pd", "Pd", "Pd", "Pd", "Pd", "Pd", "In", "In", "In", "Pd", "Pd", "Pd", "In", "In", "In", "Pd", "Pd", "Pd", "Pd", "Pd", "Pd", "In", "In", "In", "Pd", "Pd", "Pd", "In", "In", "In", "Pd", "Pd", "Pd", "Pd", "Pd", "Pd", "In", "In", "In", "Pd", "Pd", "Pd", "Pd", "Pd", "Pd", "In", "In", "In", "Pd", "Pd", "Pd", "Pd", "Pd", "Pd", "In", "In", "In"], "cartesian_positions_angstrom": [[-6.331, 7.707, -15.894], [-4.966, 3.94, -15.802], [0.35, 5.825, -15.776], [-3.712, 8.623, -15.585], [-1.103, 1.034, -15.503], [-2.426, 4.879, -15.404], [-1.606, 7.213, -14.257], [-0.347, 3.435, -14.232], [-6.95, 5.231, -14.222], [2.362, 4.255, -14.166], [-4.403, 6.5, -14.079], [-3.015, 2.569, -13.984], [-6.495, 7.555, -13.366], [-5.052, 3.913, -13.259], [0.367, 5.81, -12.97], [-0.82, 0.981, -12.763], [-3.094, 4.996, -12.286], [-2.887, 7.862, -12.255], [-4.452, 9.832, -11.998], [-1.627, 3.13, -11.858], [1.039, 3.454, -11.596], [0.093, 5.587, -10.154], [-6.072, 7.221, -10.159], [-4.057, 5.677, -10.125], [-1.992, 7.019, -10.067], [-3.99, 11.333, -10.029], [-1.964, 1.437, -10.01], [-4.039, 4.276, -8.069], [-1.999, 8.491, -8.053], [0.025, 4.275, -8.04], [2.0, 2.804, -8.034], [-4.017, 9.899, -8.02], [-2.001, 2.879, -8.015], [-2.007, 7.095, -6.02], [-6.02, 7.095, -6.02], [2.007, 7.095, -6.02], [-4.013, 5.676, -6.02], [-8.027, 5.676, -6.02], [0.0, 5.676, -6.02], [-4.013, 4.257, -4.013], [-4.013, 9.932, -4.013], [0.0, 4.257, -4.013], [-2.007, 8.514, -4.013], [-6.02, 8.514, -4.013], [-2.007, 2.838, -4.013], [-2.007, 7.095, -2.007], [-6.02, 7.095, -2.007], [2.007, 7.095, -2.007], [-4.013, 5.676, -2.007], [-8.027, 5.676, -2.007], [0.0, 5.676, -2.007], [-4.013, 4.257, 0.0], [-4.013, 9.932, 0.0], [0.0, 4.257, 0.0], [-2.007, 8.514, 0.0], [-6.02, 8.514, 0.0], [-2.007, 2.838, 0.0], [-2.007, 7.095, 2.007], [-6.02, 7.095, 2.007], [2.007, 7.095, 2.007], [-4.013, 5.676, 2.007], [-8.027, 5.676, 2.007], [0.0, 5.676, 2.007], [-4.013, 4.257, 4.013], [-4.013, 9.932, 4.013], [0.0, 4.257, 4.013], [-2.007, 8.514, 4.013], [-6.02, 8.514, 4.013], [-2.007, 2.838, 4.013], [-2.007, 7.095, 6.02], [-6.02, 7.095, 6.02], [2.007, 7.095, 6.02], [-4.013, 5.676, 6.02], [-8.027, 5.676, 6.02], [0.0, 5.676, 6.02], [-4.048, 4.196, 7.972], [0.024, 4.24, 7.972], [-1.996, 2.854, 8.011], [-5.995, 8.532, 8.011], [-4.014, 9.991, 8.134], [-2.051, 8.461, 8.141], [0.076, 5.725, 9.909], [-4.029, 5.653, 9.917], [-6.036, 7.075, 9.974], [-1.939, 1.655, 10.165], [-4.024, 11.352, 10.272], [-1.993, 7.043, 10.288], [-1.58, 4.183, 11.358], [-4.258, 4.208, 11.86], [0.973, 4.835, 12.052], [-5.915, 8.311, 12.08], [0.737, 7.709, 12.279], [-3.651, 10.576, 12.768], [-2.284, 6.935, 12.905], [-0.991, 2.802, 13.222], [-1.659, 9.286, 13.747], [2.387, 6.065, 13.824], [-4.253, 8.306, 13.816], [-2.96, 4.596, 13.891], [0.976, 1.468, 13.944], [-0.396, 5.468, 13.991], [-4.925, 5.934, 15.187], [0.429, 7.83, 15.19], [1.72, 3.91, 15.297], [-2.333, 6.913, 15.526], [-3.688, 10.558, 15.552], [-0.998, 3.045, 15.656], [-3.248, 4.408, 16.847], [2.078, 6.252, 16.845], [-4.578, 8.125, 16.872], [-1.886, 9.138, 16.897], [-0.581, 5.374, 16.903], [0.769, 1.465, 16.926], [-0.13, 7.632, 18.225], [-5.467, 5.704, 18.258], [1.171, 3.795, 18.204], [-1.596, 2.826, 18.528], [-2.928, 6.627, 18.53], [-4.296, 10.372, 18.517], [-0.896, 5.212, 19.707], [-2.236, 8.994, 19.721], [0.438, 1.4, 19.722], [-3.563, 4.264, 19.856], [-4.917, 8.038, 19.86], [1.775, 6.142, 19.842], [-0.262, 7.56, 21.04], [-5.613, 5.658, 21.06], [1.069, 3.767, 21.035], [-1.488, 2.864, 21.343], [-2.821, 6.653, 21.352], [-4.164, 10.427, 21.347], [-3.261, 4.367, 22.683], [-4.603, 8.145, 22.684], [2.084, 6.254, 22.672], [-1.925, 9.09, 22.689], [0.747, 1.525, 22.68], [-0.587, 5.313, 22.676], [0.311, 7.758, 24.013], [-5.04, 5.862, 24.017], [1.647, 3.971, 24.008], [-0.913, 3.066, 24.309], [-2.246, 6.852, 24.329], [-3.587, 10.63, 24.312], [-2.954, 4.475, 25.513], [-4.29, 8.254, 25.508], [2.394, 6.362, 25.495], [-1.618, 9.209, 25.664], [1.061, 1.63, 25.64], [-0.28, 5.415, 25.645], [0.424, 7.791, 26.827], [-4.917, 5.915, 26.844], [1.768, 4.006, 26.822], [-1.033, 3.008, 27.125], [-2.37, 6.823, 27.165], [-3.716, 10.588, 27.127], [-3.282, 4.368, 28.482], [-4.612, 8.171, 28.53], [2.106, 6.229, 28.486], [-1.962, 9.115, 28.488], [0.765, 1.512, 28.447], [-0.592, 5.286, 28.448]]}, "structure_relaxed_in_r2scan": {"lattice_angstrom": [[4.013, 5.676, 0.0], [-8.027, 5.676, 0.0], [-1.861, 5.525, 45.607]], "species": ["Pd", "Pd", "Pd", "In", "In", "In", "Pd", "Pd", "Pd", "Pd", "Pd", "Pd", "Ge", "Ge", "In", "Pd", "Pd", "Ge", "Ge", "Ge", "Pd", "Ge", "Ge", "Ge", "Ge", "Ge", "Ge", "Ge", "Ge", "Ge", "Ge", "Ge", "Ge", "Ge", "Ge", "Ge", "Ge", "Ge", "Ge", "Ge", "Ge", "Ge", "Ge", "Ge", "Ge", "Ge", "Ge", "Ge", "Ge", "Ge", "Ge", "Ge", "Ge", "Ge", "Ge", "Ge", "Ge", "Ge", "Ge", "Ge", "Ge", "Ge", "Ge", "Ge", "Ge", "Ge", "Ge", "Ge", "Ge", "Ge", "Ge", "Ge", "Ge", "Ge", "Ge", "Ge", "Ge", "Ge", "Ge", "Ge", "Ge", "Ge", "Ge", "Ge", "Ge", "Ge", "Ge", "Pd", "Ge", "Ge", "Ge", "Pd", "Ge", "Ge", "Ge", "Pd", "Pd", "Pd", "Pd", "Pd", "Pd", "In", "In", "In", "Pd", "Pd", "Pd", "Pd", "Pd", "Pd", "In", "In", "In", "Pd", "Pd", "Pd", "In", "In", "In", "Pd", "Pd", "Pd", "Pd", "Pd", "Pd", "In", "In", "In", "Pd", "Pd", "Pd", "In", "In", "In", "Pd", "Pd", "Pd", "Pd", "Pd", "Pd", "In", "In", "In", "Pd", "Pd", "Pd", "Pd", "Pd", "Pd", "In", "In", "In", "Pd", "Pd", "Pd", "Pd", "Pd", "Pd", "In", "In", "In"], "cartesian_positions_angstrom": [[-6.296, 7.743, -15.921], [-4.942, 3.963, -15.849], [0.374, 5.865, -15.808], [-3.687, 8.663, -15.553], [-1.081, 1.057, -15.488], [-2.42, 4.903, -15.375], [-1.59, 7.233, -14.248], [-0.339, 3.462, -14.297], [-6.908, 5.285, -14.257], [2.376, 4.302, -14.182], [-4.385, 6.529, -14.076], [-3.018, 2.588, -13.993], [-6.487, 7.602, -13.356], [-5.062, 3.929, -13.294], [0.376, 5.822, -12.982], [-0.79, 1.023, -12.782], [-3.128, 4.996, -12.255], [-2.894, 7.845, -12.228], [-4.436, 9.86, -12.002], [-1.672, 3.111, -11.809], [0.976, 3.52, -11.629], [0.073, 5.535, -10.122], [-6.099, 7.238, -10.178], [-4.079, 5.696, -10.064], [-1.994, 6.995, -10.043], [-3.993, 11.332, -10.01], [-1.987, 1.406, -9.985], [-4.048, 4.251, -8.056], [-2.014, 8.483, -8.045], [0.012, 4.255, -8.007], [2.0, 2.799, -8.03], [-4.024, 9.895, -8.01], [-2.012, 2.863, -8.002], [-2.007, 7.095, -6.02], [-6.02, 7.095, -6.02], [2.007, 7.095, -6.02], [-4.013, 5.676, -6.02], [-8.027, 5.676, -6.02], [0.0, 5.676, -6.02], [-4.013, 4.257, -4.013], [-4.013, 9.932, -4.013], [0.0, 4.257, -4.013], [-2.007, 8.514, -4.013], [-6.02, 8.514, -4.013], [-2.007, 2.838, -4.013], [-2.007, 7.095, -2.007], [-6.02, 7.095, -2.007], [2.007, 7.095, -2.007], [-4.013, 5.676, -2.007], [-8.027, 5.676, -2.007], [0.0, 5.676, -2.007], [-4.013, 4.257, 0.0], [-4.013, 9.932, 0.0], [0.0, 4.257, 0.0], [-2.007, 8.514, 0.0], [-6.02, 8.514, 0.0], [-2.007, 2.838, 0.0], [-2.007, 7.095, 2.007], [-6.02, 7.095, 2.007], [2.007, 7.095, 2.007], [-4.013, 5.676, 2.007], [-8.027, 5.676, 2.007], [0.0, 5.676, 2.007], [-4.013, 4.257, 4.013], [-4.013, 9.932, 4.013], [0.0, 4.257, 4.013], [-2.007, 8.514, 4.013], [-6.02, 8.514, 4.013], [-2.007, 2.838, 4.013], [-2.007, 7.095, 6.02], [-6.02, 7.095, 6.02], [2.007, 7.095, 6.02], [-4.013, 5.676, 6.02], [-8.027, 5.676, 6.02], [0.0, 5.676, 6.02], [-4.051, 4.192, 7.974], [0.028, 4.242, 7.965], [-1.996, 2.854, 8.005], [-5.995, 8.54, 7.994], [-4.01, 9.991, 8.123], [-2.054, 8.461, 8.123], [0.064, 5.721, 9.911], [-4.083, 5.661, 9.91], [-6.058, 7.109, 9.968], [-1.945, 1.668, 10.155], [-4.033, 11.355, 10.255], [-2.022, 7.003, 10.252], [-1.572, 4.065, 11.335], [-4.215, 4.244, 11.882], [0.924, 4.825, 12.05], [-5.951, 8.328, 12.089], [0.686, 7.684, 12.28], [-3.614, 10.562, 12.706], [-2.229, 6.982, 12.844], [-1.006, 2.776, 13.253], [-1.632, 9.295, 13.761], [2.395, 6.038, 13.818], [-4.23, 8.313, 13.787], [-2.919, 4.611, 13.909], [0.946, 1.439, 13.934], [-0.398, 5.498, 14.001], [-4.916, 5.952, 15.149], [0.448, 7.839, 15.176], [1.72, 3.885, 15.272], [-2.345, 6.938, 15.526], [-3.694, 10.538, 15.557], [-0.981, 3.049, 15.696], [-3.247, 4.417, 16.843], [2.089, 6.25, 16.848], [-4.577, 8.122, 16.887], [-1.874, 9.154, 16.876], [-0.576, 5.402, 16.874], [0.786, 1.449, 16.908], [-0.121, 7.647, 18.22], [-5.457, 5.706, 18.263], [1.162, 3.797, 18.177], [-1.585, 2.839, 18.524], [-2.917, 6.631, 18.522], [-4.299, 10.376, 18.512], [-0.871, 5.233, 19.685], [-2.218, 9.006, 19.7], [0.459, 1.408, 19.704], [-3.533, 4.278, 19.868], [-4.895, 8.053, 19.867], [1.801, 6.159, 19.851], [-0.249, 7.57, 21.04], [-5.604, 5.662, 21.06], [1.079, 3.775, 21.024], [-1.468, 2.876, 21.345], [-2.805, 6.664, 21.351], [-4.147, 10.432, 21.352], [-3.256, 4.375, 22.684], [-4.601, 8.148, 22.68], [2.088, 6.259, 22.666], [-1.921, 9.092, 22.691], [0.75, 1.531, 22.672], [-0.586, 5.314, 22.667], [0.305, 7.759, 24.006], [-5.051, 5.862, 24.009], [1.637, 3.972, 24.002], [-0.915, 3.066, 24.306], [-2.243, 6.852, 24.329], [-3.59, 10.632, 24.308], [-2.963, 4.472, 25.502], [-4.295, 8.249, 25.491], [2.383, 6.356, 25.48], [-1.621, 9.206, 25.677], [1.047, 1.628, 25.645], [-0.286, 5.409, 25.651], [0.433, 7.793, 26.828], [-4.916, 5.924, 26.844], [1.777, 4.002, 26.822], [-1.029, 3.013, 27.122], [-2.352, 6.825, 27.162], [-3.708, 10.586, 27.116], [-3.273, 4.384, 28.467], [-4.592, 8.169, 28.524], [2.12, 6.239, 28.466], [-1.961, 9.116, 28.495], [0.754, 1.505, 28.453], [-0.587, 5.29, 28.451]]}}], "notes_on_the_results": {"notes": ["at hole barriers under 0.02 eV the Fermi level is inside r²SCAN's own valence band, whose holes may hold the barrier up", "in 1 of its 2 cells the two crystals have mixed, so the interface isn't abrupt: the barrier there is that of the mixed layer found, and not of the contact's own crystal and face, and the interface energy includes the heat of that reaction, as far as this thin cell and short search let it go", "the search could add or remove atoms at the chemical potentials given, as if from a reservoir, and the interface energy includes what that gained; had the two crystals been their only source, with pure elements left over, the same cells would give 0.79 J/m², or less if those elements reacted in turn"]}, "run_times": ["structure search with the learned potential PET-MAD, 2 runs (92 to 161 atoms): 496 to 1,224 s each on 16 vCPUs (Intel Xeon).", "r²SCAN relaxation in our DFT code, 2 runs (92 to 161 atoms): 72 to 246 s each on 16 vCPUs (AMD EPYC).", "r²SCAN single point in our DFT code (92 atoms): 320 s on 16 vCPUs (AMD EPYC).", "r²SCAN single point in our DFT code (161 atoms): 559 s on 60 vCPUs (Intel Xeon)."]}